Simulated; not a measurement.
{"formula": "Rb2Li2SiO4", "space_group": "P-1", "property": "point defect", "of": {"defect": "F on O's site", "site": ["O", "2i", 0.2298, 0.2057, 0.9023]}, "method": {"name": "r²SCAN supercell at one k-point, searched from several starting structures in PBEsol, corrected for its size, and set against HSE06's band edges", "program": "VASP 6.6.1, with our DFT code for the band edges and the permittivity, and pydefect 0.10.1 for the correction"}, "notes": ["The remaining notes are on the crystal's structure and ground state.", "The gap in r²SCAN is typically 20 to 30% too narrow, by our tests."], "caution": "Some of these results are doubtful; see the notes after them.", "values": {"host_band_gap_eV": 5.73, "stable_charges": null, "transition_levels": [{"charges": "+1/0", "above_valence_band_eV": null, "below_conduction_band_eV": null}, {"charges": "0/-1", "above_valence_band_eV": null, "below_conduction_band_eV": null}], "formation_energy_with_fermi_level_at_valence_band_top_eV": {"+1": -2.66, "0": null, "-1": 6.73}, "formation_energy_with_fermi_level_in_mid_gap_eV": 0.21, "growth_for_these_energies": {"favours_the_defect": "most", "chemical_potentials_from_elements_at_0_K_eV": {"F": -5.63, "O": -4.88}, "in_equilibrium_with": ["solid RbLi₇Si₂O₈ from the Materials Project", "solid RbF from the Materials Project", "solid RbSi from the Materials Project", "solid Rb₂SiO₃ from the Materials Project"]}, "unpaired_electrons": {"+1": 0, "0": 1, "-1": 0}}, "structure": {"cell": {"a": 5.458, "b": 5.634, "c": 8.672, "alpha": 83.65, "beta": 74.92, "gamma": 85.94}, "sites": [["Rb", "2i", 0.025, 0.1521, 0.2651], ["Rb", "2i", 0.2911, 0.7256, 0.0205], ["Li", "2i", 0.1971, 0.593, 0.4197], ["Li", "2i", 0.4287, 0.1857, 0.4387], ["Si", "2i", 0.3535, 0.3137, 0.72], ["O", "2i", 0.1398, 0.3581, 0.6128], ["O", "2i", 0.2298, 0.2057, 0.9023], ["O", "2i", 0.4196, 0.8663, 0.3807], ["O", "2i", 0.4994, 0.5598, 0.7191]], "relaxed_in": "r²SCAN", "starting_structure": "a calculated one from the Materials Project"}, "ground_state": {"method": "r²SCAN", "program": "our DFT code", "energy_above_hull_meV_per_atom": 0, "magnetic_order": "none"}, "notes_on_the_results": {"notes": ["Charges from +1 to −1 were calculated, in a supercell of 72 atoms whose images lie 10.3 Å apart. There, at one mean-value k-point, away from Γ, VASP relaxed 13 defect structures with PBEsol, and then, with r²SCAN, the best at each charge that the defect held. A relaxation stops, often at its first step in the second functional, once it is predicted to gain under 4 meV more in the first or 8 meV in the second, and that gain is counted. One that runs out of steps may have up to 50 meV left. The size correction (after Kumagai and Oba) uses a static permittivity of 7.0 to 9.9 by axis. Of three sites it is on the one that is lowest at a charge of +1, by 0.47 and 0.50 eV in PBEsol. Its other charges were started only there, and on another site its levels may differ. Of the four sites that O has, only three were calculated.", "Aligned by the mean electrostatic potential, HSE06's valence-band top lies 0.81 eV below r²SCAN's, and its conduction-band bottom 0.14 eV above r²SCAN's, whose gap is 4.78 eV with the supercell's settings. Unless it is said below, a deep level stays put while those edges move, so its depth changes by that edge's shift.", "The charges' crossing (+1/−1) lies 4.69 eV above the valence-band top.", "At a charge of +1, it has 1 Si at 1.69 Å, where O had 1 Si at 1.62 Å. At a charge of −1, it has 5 Rb at 2.44 to 2.85 Å, where O had 1 Si at 1.62 Å and 2 Rb at 2.76 to 2.81 Å (of which 1 Si is now 3.16 Å away), and lies 1.6 Å off the site, and one Rb atom has moved 0.7 Å away from the defect's site. At a charge of 0 the defect has the localised electron. 32% of its orbital is on one Si, with 41% in all on three O and 12% on one F nearby. The Si's 3 bonds to O, of 1.61 Å, lengthen by 0.04 Å, and its bond to F, of 1.69 Å, lengthens by 1.03 Å. The Si moves 0.29 Å relative to those neighbours. A bond breaks between one F and one Si, which part from 1.69 to 2.72 Å.", "The following capture's numbers are only for information, and aren't settled, since the energy of one of its two charges isn't. At a charge of 0 the defect can capture a hole from the valence-band top, which frees 3.95 eV. The atoms then move, by 7.5 amu^½ Å in mass-weighted distance, and give 3.52 eV to phonons, so the emission peaks at 0.43 eV. Of that relaxation, 0.45 eV is the correction for the cell's size, mostly for the ions' polarisation beyond it. The motion and its forces are only those within the cell. By the forces that set off that motion, the phonons' mean energy is 40 meV, and so the Huang–Rhys factor is 88. That makes the band 0.88 eV wide at half its height in the cold, and 1.10 eV at 300 K. The two states' parabolas cross 0.01 eV up, which is the classical barrier to capture without light. Any error in HSE06's gap passes into these energies.", "At a charge of 0 the electron is loosely trapped. In our tests such ones came out up to 1.1 eV deeper than in HSE06, so that charge's energy and levels aren't settled.", "These numbers aren't settled, and are only for information. The charges that came out stable are +1, 0 and −1. With the Fermi level at the valence-band top, the formation energy came out at 1.29 eV at a charge of 0. A localised carrier's energy is from an orbital of the distorted cell without it, and moves with its band edge from r²SCAN to HSE06. Counted from the valence-band top, the runs put the level (+1/0) at 3.95 eV and the level (0/−1) at 5.44 eV.", "F₂ and O₂ are taken as no richer than at 1000 K and 1 bar, and all else is at 0 K. With the Fermi level less than 2.66 eV above the valence-band top its energy is below zero, so it would form until it had pushed the Fermi level back.", "Only the nearest neighbours are listed, so longer bonds may be left out. HSE06 often makes so wide a gap too narrow, by a few tenths of an eV or, in the widest, by over 2 eV, so levels may lie further from one edge or both than is given, and one just inside the true gap may be missed. The edges' error also passes into the formation energies of charged states, and of those with a shallow or localised carrier."], "on_the_method": {"known_error": "Twenty donors' levels were 0.15 eV from measured ones on average, but the seven deeper than 0.1 eV were 0.4 off and the worst 1.4; formation energies were 0.5 eV off for Schottky and Frenkel pairs, nearly all in halides, and a like calculation of neutral oxygen vacancies was 0.8 eV off."}}, "run_times": {"this_property": ["Our DFT code, r²SCAN single point (18 atoms, 36 k-points): 9 s on 4 vCPUs (Intel Xeon).", "Our DFT code, HSE06 single point with band energies (18 atoms, 24 k-points, bands at 1 k-point): 49 s on 16 vCPUs (AMD EPYC).", "Our DFT code, r²SCAN single point with band energies (18 atoms, 84 k-points, bands at 4 k-points): 8 s on 16 vCPUs (Intel Xeon).", "Our DFT code, r²SCAN DFPT Γ-point phonons, permittivity and Born charges with their ground state (18 atoms, 36 k-points, further k-points of its own for the field's response): 1.7 min on 4 vCPUs (Intel Xeon 6975P-C).", "pydefect, finite-size charge corrections, 17 runs: 2 to 5 s each on 4 vCPUs, summing to 47 s.", "Its runs, timed or not, include those on the perfect crystal, and any on an element, but not those behind its hull of competing phases."]}}